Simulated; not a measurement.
{"formula": "TbFe3(BO3)4", "space_group": "R32", "property": "band gap and magnetic moments under pressure", "method": {"name": "r²SCAN+U (U = 2.5 eV on Fe), from cells of slightly less and more volume with the shape and atoms relaxed, at 0 K", "program": "our DFT code", "known_error": "In our tests of r²SCAN on nine mostly stiff crystals without moments, the gap's dE/d ln V was on average 1.0 eV from the measured one and its dE/dP 7 meV per GPa, though a soft crystal's error per GPa can be many times that, and those tests say nothing of a magnet's slopes; none of those tests used our PAW files with 4f in the core."}, "notes": ["With 4f held in the core, the band edges are those of the other electrons, and the real crystal may have a 4f level between them.", "The remaining notes are on the crystal's structure and ground state.", "Tb is calculated as trivalent, with its 4f electrons held in the core, so their moment and levels are left out. Its PAW file is pslibrary's, regenerated with an added f projector that was set by agreement with VASP.", "Tb's filled 4f level can really lie above the anions' bands, and narrow the gap greatly.", "In our tests on oxides, the gap in r²SCAN with a U missed measured ones by 0.5 eV on average, and was about as often too wide as too narrow.", "r²SCAN+U can choose the wrong magnetic order, or give one to a crystal that really has none."], "values": {"gap_slope_with_pressure_meV_per_GPa": 15.3, "gap_slope_with_log_volume_eV": -2.67, "least_direct_gap_slope_with_log_volume_eV": -2.71, "log_moment_slope_with_log_volume": 0.04, "hydrostatic_bulk_modulus_GPa": 175}, "structure": {"cell": {"a": 9.56, "c": 7.58}, "sites": [["Tb", "3a", 0, 0, 0], ["Fe", "9d", 0.4518, 0, 0], ["B", "3b", 0, 0, 0.5], ["B", "9e", 0.5504, 0, 0.5], ["O", "9e", 0.1438, 0, 0.5], ["O", "9e", 0.4069, 0, 0.5], ["O", "18f", 0.0231, 0.8133, 0.1812]], "relaxed_in": "r²SCAN+U (U = 2.5 eV on Fe)", "starting_structure": "a calculated one from the Materials Project"}, "ground_state": {"method": "r²SCAN+U", "program": "our DFT code", "energy_above_hull_meV_per_atom": 19, "band_gap_eV": 2.69, "magnetic_order_without_4f_moments": "antiferromagnetic"}, "notes_on_the_results": {"notes": ["With 2% less and more volume (steps of 0.02 in ln V), and the shape and atoms relaxed, in the same magnetic order, the pressure changes by +3.64 and −3.35 GPa, which is a bulk modulus of 175 GPa. Each 1% of volume changes a by 0.21% and c by 0.58%.", "The r²SCAN+U gap changes by +50 meV when squeezed and by −56 meV when stretched, so dE/d ln V is −2.67 eV and dE/dP is 15.3 meV per GPa.", "The least direct gap changes by +51 meV when squeezed and by −57 meV when stretched, so its dE/d ln V is −2.71 eV and its dE/dP is 15.5 meV per GPa.", "The integral of the spin density's size, which is 0.71 μB per atom, changes by −0.08% when squeezed and by +0.07% when stretched, so d ln m/d ln V is 0.04."]}, "run_times": {"this_property": ["Our DFT code, r²SCAN+U relaxation in a fixed cell, 5 runs (40 atoms, 108 k-points, spin-polarised): from 43 s (1 step) to 95 s (4 steps) on 16 vCPUs (AMD EPYC), summing to 5.5 min.", "Our DFT code, r²SCAN+U single point with band energies, 3 runs (40 atoms, 108 k-points, bands at 25 k-points, spin-polarised): 44 to 57 s each on 16 vCPUs (AMD EPYC), summing to 2.5 min.", "Together these used 2.1 vCPU-hours."]}}